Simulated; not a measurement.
{"formula": "Fe2IrGa", "space_group": "P4/mmm", "property": "magnetic ground state among collinear orders", "method": {"name": "r²SCAN", "program": "dft", "known_error": "On metals of V to Ni other than oxides and halides in our tests, it told rightly whether a magnet has a net moment or is an antiferromagnet in 82 of 96, made strong magnets' net moments 14% too large on average, and gave moments to 13 of 22 that have no magnetic order. Its competing phases and elements may have used any of our builds. Put on one zero, their energies agreed within 0.13 meV per atom in nine of ten, but about one magnetic run in fifty ended in another state."}, "notes": ["The moments are spins alone, and a site's is that within a sphere whose radius is about 0.4 of its atom's shortest bond.", "The values with spin–orbit coupling rest on a further run, with no atom moved and the spins started along c. All the others leave it out.", "Moments that are too large can reverse the polarisation's sign, as they do in iron.", "r²SCAN puts the magnetic metals Cr, Fe and Co too low in energy beside many of their compounds, so one that has been made can seem unstable, most of all where that element is among its competing phases.", "In our tests r²SCAN made most magnetic metals' net moments too large, a few by over half. A weak moment can be several times too large, and even a large one may not be real."], "caution": "Some of these results are doubtful; see the notes after them.", "structure": {"cell": {"a": 3.67, "c": 3.907}, "sites": [["Fe", "2e", 0, 0.5, 0.5], ["Ir", "1a", 0, 0, 0], ["Ga", "1c", 0.5, 0.5, 0]], "relaxed_in": "r²SCAN", "starting_structure": "a calculated one from the Alexandria database"}, "values": {"magnetic_order": "ferromagnetic", "kind_of_order_is_decided_in_this_method": true, "net_moment_μB_per_formula_unit": 6.1, "magnetisation_T": 1.35, "site_moments_μB": {"Fe": 2.98, "Ir": 0.41, "Ga": -0.09}, "spin_polarisation_at_fermi_level_percent": -60, "with_spin_orbit": {"sizes_of_spin_moments_μB": {"Fe": 2.97, "Ir": 0.41}, "net_spin_moment_μB_per_formula_unit": 6.08}, "without_it_on_the_same_k_points": {"sizes_of_spin_moments_μB": {"Fe": 2.98, "Ir": 0.42}, "net_spin_moment_μB_per_formula_unit": 6.11}, "list_of_orders": [{"order": "parallel spins", "energy_meV_per_magnetic_atom": 0}, {"order": "spins opposed in none of the Fe–Fe pairs at 2.59 Å, none at 3.67 Å and all at 3.91 Å", "energy_meV_per_magnetic_atom": 5.5}, {"order": "spins opposed in 1/4 of the Fe–Fe pairs at 2.59 Å, half at 3.67 Å and none at 3.91 Å", "energy_meV_per_magnetic_atom": 112}, {"order": "spins opposed in half of the Fe–Fe pairs at 2.59 Å, half at 3.67 Å and none at 3.91 Å", "energy_meV_per_magnetic_atom": 164}, {"order": "spins opposed in all of the Fe–Fe pairs at 2.59 Å, none at 3.67 Å and all at 3.91 Å", "energy_meV_per_magnetic_atom": 323}]}, "ground_state": {"method": "r²SCAN", "program": "dft", "energy_above_hull_meV_per_atom": 36}, "notes_on_the_results": {"notes": ["By their coarse meshes of k-points, the list's energies can be several meV off.", "The polarisation is averaged over about 0.1 eV, and is negative since it favours the minority spin.", "Another structure of this formula, one from OQMD in space group F-43m, lies 15 meV per atom below the crystal.", "This is the lowest state found from 12 collinear starts. The list's distances and energies, per Fe, are from rougher runs with fewer k-points, on the structure relaxed from parallel spins. With the two compared states relaxed and with the full k-points, the best other state lies 4.9 meV per Fe higher. The list leaves out further states, from +210 up."]}}